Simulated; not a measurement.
{"formula": "SrMgSi", "space_group": "Pnma", "property": "point defect", "of": {"defect": "interstitial Mg"}, "method": {"name": "DD-RSH-CAM supercell at one k-point, with the atoms held where r²SCAN left them after a search in PBEsol, and corrected for its size", "program": "VASP 6.6.1, with our DFT code for the band gap and the permittivities, and pydefect 0.10.1 for the correction"}, "notes": ["Only its likeliest places were calculated, so a lower one may have been missed. Only the nearest neighbours are listed, so longer bonds may be left out.", "A shallow level's depth isn't the hybrid's own, since the model takes its mass and permittivity from the study in r²SCAN.", "The remaining notes are on the crystal's structure and ground state.", "A real form can lie above another if it is made at high pressure or temperature. DFT can also misrank two forms, as r²SCAN puts rutile above anatase, and hcp Co above bcc."], "caution": "Some of these results are doubtful; see the notes after them.", "structure": {"cell": {"a": 7.82, "b": 4.597, "c": 8.476}, "sites": [["Sr", "4c", 0.0139, 0.25, 0.1843], ["Mg", "4c", 0.1427, 0.25, 0.5646], ["Si", "4c", 0.2824, 0.25, 0.8923]], "relaxed_in": "r²SCAN", "starting_structure": "a calculated one from the Materials Project"}, "values": {"host_band_gap_eV": 0.27, "stable_charges": [2, 1, 0], "further_charges_may_be_stable": true, "transition_levels": [{"charges": "+2/+1", "above_valence_band_eV": 0.24, "below_conduction_band_eV": 0.03, "kind": "shallow donor"}, {"charges": "+1/0", "above_valence_band_eV": 0.27, "below_conduction_band_eV": 0.0, "kind": "shallow donor"}]}, "ground_state": {"method": "r²SCAN", "program": "our DFT code", "energy_above_hull_meV_per_atom": 12, "magnetic_order": "none"}, "notes_on_the_results": {"notes": ["Those differ slightly, which adds to the error of any difference between the runs, and can by itself fail a check.", "Charges from +2 to 0 were calculated, in a supercell of 48 atoms whose images lie 11.5 Å apart. There, at one mean-value k-point, away from Γ, VASP relaxed six defect structures with PBEsol, and then, with r²SCAN, the best at each charge that the defect held. A relaxation stops, often at its first step in the second functional, once it is predicted to gain under 4 meV more in the first or 8 meV in the second, and that gain is counted. One that runs out of steps may have up to 50 meV left. The size correction (after Kumagai and Oba) uses a static permittivity of 24 to 30 by axis, from our DFT code's perturbation theory with r²SCAN. That functional gives this crystal a direct gap of only 0.27 eV, so the permittivity is a rough one, from a coarse k-mesh that avoids the points of high symmetry.", "VASP then ran DD-RSH-CAM on two of the defect's structures and on the perfect cell, with the atoms held. Those are the states that were stable in r²SCAN or might become so, and the hybrid hasn't tested any other charge. The valence-band top is the perfect cell's highest level, moved by r²SCAN's step from its k-point to the true top, and the gap of 0.3 eV is DD-RSH-CAM's by our DFT code. DD-RSH-CAM's share of exact exchange falls from 100% at short range to 6% at long range, which is the inverse of the crystal's electronic permittivity, and is half way between at 0.4 Å.", "As the Fermi level rises through the gap, the defect's charge goes from +2 to +1, then 0. (+2/+1) is shallow: no deeper state of its electron was found, and a hydrogen-like model with a calculated band mass of 0.4 free-electron masses binds it by roughly 0.032 eV. (+1/0) is shallow: no deeper state of its electron was found, and a hydrogen-like model with a calculated band mass of 0.4 free-electron masses binds it by under 0.01 eV. No negative state was found to be stable in the gap.", "Counting from the valence-band top, the study from r²SCAN's energies, in HSE06's gap of 0.4 eV, has (+2/+1) shallow, about 0.032 eV from the conduction-band bottom by a hydrogen-like model; (+1/0) shallow, under 0.01 eV from the conduction-band bottom by a hydrogen-like model.", "At a charge of +2, it has 1 Mg at 2.61 Å, 4 Si at 2.63 to 3.06 Å and 3 Sr at 2.90 to 2.94 Å.", "In DD-RSH-CAM some of the charge is in a band at a charge of +1, so that state is left out.", "No run was made at a negative charge, since the search stops where PBEsol shows no level of the defect's own for more electrons, so such a state isn't ruled out.", "These further numbers aren't settled. A state at a charge of +1 isn't counted, since some of the charge is in a band. If it is counted, then by DD-RSH-CAM's own states, at +2 and +1, (+2/+1) lies 0.02 eV inside the conduction band. The energy of so spread an electron depends on the cell. At its one k-point, the perfect crystal's lowest empty level lies 0.41 eV above the conduction-band bottom, and the electron gains up to 0.12 eV by exchange with itself.", "The remaining notes are on the crystal's structure and ground state.", "The crystal lies 12 meV per atom above another structure of this formula, one built by analogy with a form of BaMgSi, in space group P4/nmm.", "In r²SCAN, a gap as narrow as this crystal's is often half the real one, or less."], "on_the_method": {"known_error": "This sort of defect wasn't checked systematically, but donors' levels deeper than 0.1 eV were 0.4 eV from measured ones on average, and anion vacancies' 0.2 eV."}}, "run_times": {"this_property": ["Our DFT code, r²SCAN DFPT permittivity and Born charges with their ground state (12 atoms, 128 k-points, 686-point k-mesh for the density and further k-points of its own for the field's response): 77 s on 16 vCPUs (AMD EPYC).", "Our DFT code, RPA@r²SCAN dielectric matrix at one q-point with its ground state (12 atoms, 2 k-points, 1,271 empty bands, 150 eV screening cutoff): 40 s on 16 vCPUs (Intel Xeon).", "Our DFT code, DD-RSH-CAM single point (12 atoms, 54 k-points): 85 s on 16 vCPUs (Intel Xeon).", "Our DFT code, DD-RSH-CAM's screened stand-in single point with band energies, 3 runs (12 atoms, 54 k-points): from 1.9 min (bands at 4 k-points) to 3.7 min (bands at 8 k-points) on 16 vCPUs (Intel Xeon), summing to 8.1 min.", "Our DFT code, r²SCAN single point (12 atoms, 45 k-points): 5 s on 4 vCPUs (AMD EPYC).", "Our DFT code, HSE06 single point with band energies, 2 runs (12 atoms, 54 k-points, bands at 4 k-points): 80 to 91 s each on 16 vCPUs (Intel Xeon).", "Our DFT code, r²SCAN single point with band energies (12 atoms, 72 k-points, bands at 4 k-points): 7 s on 4 vCPUs (AMD EPYC).", "Our DFT code, r²SCAN DFPT permittivity and Born charges with their ground state (12 atoms, 45 k-points): 98 s on 16 vCPUs (Intel Xeon).", "Our DFT code, r²SCAN DFPT Γ-point phonons with their ground state (12 atoms, 45 k-points): 7.0 min on 16 vCPUs (Intel Xeon).", "pydefect, finite-size charge corrections, 7 runs: 2 to 3 s each on 4 vCPUs, summing to 17 s.", "Its runs, timed or not, include those on the perfect crystal, and the semilocal search for the defect's structures."]}}